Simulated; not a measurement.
{"formula": "Bi4SnS7", "space_group": "Cm", "property": "band gap", "method": {"name": "HSE06, without phonons or spin–orbit coupling, but for the values that name the coupling", "program": "dft", "known_error": "In our tests on 56 compounds of Tl, Pb or Bi, HSE06 without spin–orbit coupling missed the measured gap by 0.5 eV on average, and was usually too wide."}, "notes": ["HSE06's band edges were sought on its k-mesh, at points where the ground state's bands lie at or near their edges, and where its own levels pointed to a narrower gap. So a place that symmetry doesn't fix is usually taken from those bands, and is only rough.", "The change that spin–orbit coupling makes to the gap is from HSE06 made self-consistent with it.", "The gap with the coupling is the one to compare with measurement.", "In our tests on 16 gaps under 4 eV, HSE06 with the coupling was 0.2 eV narrower than measured on average, and it can be 1 eV narrower in an ionic crystal.", "Coordinates of k are in the reciprocal axes of the conventional cell."], "caution": "Some of these results are doubtful; see the notes after them.", "structure": {"cell": {"a": 13.309, "b": 3.944, "c": 11.829, "beta": 103.16}, "sites": [["Bi", "2a", 0, 0, 0], ["Bi", "2a", 0.1171, 0, 0.4364], ["Bi", "2a", 0.3113, 0, 0.1896], ["Bi", "2a", 0.6856, 0, 0.8164], ["Sn", "2a", 0.8733, 0, 0.5639], ["S", "2a", 0.0433, 0, 0.7807], ["S", "2a", 0.2571, 0, 0.642], ["S", "2a", 0.348, 0, 0.9546], ["S", "2a", 0.5078, 0, 0.5071], ["S", "2a", 0.6591, 0, 0.0437], ["S", "2a", 0.7468, 0, 0.349], ["S", "2a", 0.9581, 0, 0.2201]], "relaxed_in": "r²SCAN+rVV10", "starting_structure": "a calculated one from the Alexandria database"}, "values": {"band_gap_eV": 0.74, "gap_type": "indirect", "valence_top_at": "near k = (0.68, 0.04, 0.11)", "conduction_bottom_at": "near k = (0.95, 0, 0.16)", "least_direct_gap_eV": 0.78, "least_direct_gap_at": "near k = (0.88, 0, 0.13)", "band_gap_with_spin_orbit_eV": 0.08, "least_direct_gap_with_spin_orbit_eV": 0.3}, "ground_state": {"method": "r²SCAN+rVV10", "program": "dft", "energy_above_hull_meV_per_atom": 49, "band_gap_eV": 0.53, "band_gap_with_spin_orbit_eV": 0.0, "magnetic_order": "none"}, "notes_on_the_results": {"notes": ["At their nearest, the two edges' k-points lie 0.15 Å⁻¹ apart.", "In so narrow a gap the coupling may have inverted the bands, which this calculation doesn't check.", "The remaining notes are on the crystal's structure and ground state.", "Another structure of this formula, one built by analogy with a form of SnSb₄S₇, in space group P2_1/m, lies 23 meV per atom below the crystal.", "Spin–orbit coupling takes the ground state's density of states at the Fermi level from 0.00 to 0.04 per eV per atom."]}, "run_times": {"this_property": ["HSE06 single point with band energies, 3 runs (12 atoms): from 19 s (25 k-points, bands at 10 k-points) to 31 s (60 k-points, bands at 8 k-points) on 16 vCPUs (AMD EPYC), summing to 79 s.", "HSE06+SOC single point with band energies, 5 runs (12 atoms, 36 k-points): from 2.3 min (bands at 5 k-points) to 3.7 min (bands at 15 k-points) on 32 vCPUs (AMD EPYC), summing to 16 min.", "Together these used 8.9 vCPU-hours."]}}